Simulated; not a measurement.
{"stack_from_the_bottom_up": "Ti-terminated TiN(111) | Rh(111)", "subject": "The electrical resistance and the adhesion of a clean, sharp join of two conductors, as at the floor of a via in a chip's wiring.", "series": ["Sharp joins of Rh and TiN (what changes is their faces or their orientation, and with those the strains of the match)", "Sharp joins with Ti-terminated TiN(111) (what changes is the other conductor, and with it the match of the lattices)", "Sharp joins with Rh(111) (what changes is the other conductor, and with it the match of the lattices)"], "method": {"structure": "Plane-wave PAW r²SCAN in our DFT code, at 0 K, with a smooth cutoff centred on 510 eV and no spin–orbit coupling. The slab has 108 atoms and 55 Å², with vacuum beyond it and a dipole correction. Its crystals share one plane lattice, at which each bulk was relaxed along the normal. Each lead's outer planes keep that bulk's spacing, and the upper ones move as one block. The rest was relaxed with 16 k-points in the plane and 0.2 eV of Gaussian smearing, with spin. The candidate forms were ranked without spin, and only the lowest few were tried with it.", "search": "The learned potentials PET-MAD-XS and PET-MAD proposed forms, in 360 relaxations and short anneals. Those varied each crystal's translation and twin, and the number of each lead's atoms at its face (by whole formula units), which come from or go to its bulk. 2 of 2 independent searches ended within 0.01 J/m² of PET-MAD's lowest. r²SCAN relaxed 4 forms, and the lowest that kept both leads' crystals whole is given. The faces, their terminations and orientation, and the repeat were chosen, and not searched. The interfaces were kept sharp, so mixing and reaction weren't tried.", "resistance": "Landauer transmission at zero bias between two semi-infinite perfect crystals, from plane-wave PAW DFT in our DFT code, in r²SCAN, PBEsol and LAK (the meta-GGA of Lebeda, Aschebrock and Kümmel), all on one structure. The junction's potential comes from a slab of 209 atoms, with about 15 Å or more of each crystal, k-points that span 38 Å or more, a Gaussian smearing of 0.1 eV and no search for lower electronic states. Each crystal's potential comes from a bulk run of its own. The plane waves fade out smoothly around 510 eV in r²SCAN, 480 eV in PBEsol and 570 eV in LAK. The conductance per area, G, is averaged over the electrons' energies at 300 K, with the atoms at rest, and is summed over 100 inequivalent k-points in r²SCAN, on a fixed mesh of 14×14. With G₁ and G₂ the perfect crystals' ballistic conductances, the specific resistance is 1/G − (1/G₁ + 1/G₂)/2, a formula that takes the arriving electrons' directions to be randomised. 1 fΩ m² is 10⁻¹⁵ Ω m².", "adhesion": "The work of adhesion parts two materials. A bare lead is left with a perfect, pure face, for which any atoms come from or go to its bulk. Each half keeps the stack's plane lattice, and was shaken and relaxed by r²SCAN, with no search for reconstructions. The energies are single points with 28 k-points and 0.15 eV of smearing, extrapolated to none, each with a search for lower electronic states, which tries other magnetic orders in r²SCAN only. PBEsol and RPBE use r²SCAN's structures, scaled evenly to their own mean volume of the two leads."}, "checks_and_errors": {"resistance": "This method missed its lab check. On sharp joins of 27 pairs of elemental metals, the main method differed from the resistances measured in cold, mostly sputtered multilayers by a factor of 1.8 on average, with 16 too high, and several off by over threefold. A magnet counted by a quarter of the sum of its two spins' resistances. Without the 4 pairs that mix most in those samples the mean factor was 1.6. Where two pairs' measurements differ by over 75%, it ordered them rightly 83% of the time. Through a layer of h-BN it was many orders of magnitude under the one measurement, whose transferred sheet may not have been in clean contact. We found no usable measurement for a conducting liner, a residue or a compound's join. As a second code, SIESTA with TBtrans repeated 88 of our smaller junctions in PBEsol, on the same structures and by the same formula. Of those, 53 had a liner or residue, and 81 were drawn at random. It gave no result on 2 more. It hadn't finished 2 more. Our DFT code's whole resistance differed from SIESTA's by a median 1.9%, and by at most 17%.", "adhesion": "Works of adhesion missed our lab check, on 12 similar pairs, nearly all with Cu. Clean cells at 0 K differed from the measurements, most of which were made hot, by 99% of their size on average (10 too high).", "our_tests_of_these_stacks": "In 12 stacks, longer leads with refined k-points moved the resistance by under 4%, but by 9% through graphene. In eight, denser k-points moved the work by under 1%. Relaxing 4 Å more of each lead moved the work by up to 3%, and the resistance by up to 4% in six joins and by 5, 9 and 21% through three crystalline films. In 12 joins drawn at random, a search of twice the effort from another seed found a form over 0.01 J/m² lower once, by 0.02 J/m². Another orientation can change both values far more. ", "limits": "A real join is often rough, mixed or contaminated. A small repeat has no widely spaced misfit dislocations, and fixes the crystals' orientation and strain."}, "layers_in_r²SCAN": {"lower TiN": {"crystal": "rock salt", "surface_cells": 7, "principal_strains_in_the_plane_percent": [0.9, 0.9], "strain_along_the_normal_percent": -0.6}, "upper Rh": {"crystal": "fcc", "surface_cells": 9, "principal_strains_in_the_plane_percent": [-0.9, -0.9], "strain_along_the_normal_percent": 0.5, "least_angle_between_its_closest_rows_of_metal_atoms_and_those_of_the_crystal_below_deg": 19}, "atoms_added_to_the_lower_and_the_upper_lead's_perfect_face": [0, 0]}, "resistance": {"by_method": {"r²SCAN": {"specific_resistance_fOhm_m2": 0.815, "conductance_per_fOhm_m2": 0.7049, "perfect_crystal's_ballistic_conductance_per_fOhm_m2": {"lower TiN": 1.33, "upper Rh": 2.21}, "percent_of_channels_reflected": {"lower TiN": 46.8, "upper Rh": 68.1}, "percent_that_must_reflect_for_want_of_a_channel_at_the_same_wavevector_of_this_cell": {"lower TiN": 0.0, "upper Rh": 40.0}, "change_in_the_resistance_on_every_other_k_point_percent": -1.6}, "PBEsol": {"specific_resistance_fOhm_m2": 0.788, "conductance_per_fOhm_m2": 0.7177, "perfect_crystal's_ballistic_conductance_per_fOhm_m2": {"lower TiN": 1.33, "upper Rh": 2.19}, "percent_of_channels_reflected": {"lower TiN": 45.9, "upper Rh": 67.2}, "percent_that_must_reflect_for_want_of_a_channel_at_the_same_wavevector_of_this_cell": {"lower TiN": 0.0, "upper Rh": 40.0}, "change_in_the_resistance_on_every_other_k_point_percent": -1.9}, "LAK": {"specific_resistance_fOhm_m2": 0.839, "conductance_per_fOhm_m2": 0.6952, "perfect_crystal's_ballistic_conductance_per_fOhm_m2": {"lower TiN": 1.33, "upper Rh": 2.25}, "percent_of_channels_reflected": {"lower TiN": 47.6, "upper Rh": 69.1}, "percent_that_must_reflect_for_want_of_a_channel_at_the_same_wavevector_of_this_cell": {"lower TiN": 0.0, "upper Rh": 41.0}, "change_in_the_resistance_on_every_other_k_point_percent": -1.4}}, "range_across_methods_as_percent_of_their_mean": 6.3, "what_it_adds_to_a_via_of_10_by_10_nm_in_r²SCAN_ohm": 8.15, "specific_resistance_if_the_join_scattered_every_electron_at_random_from_r²SCAN's_leads_fOhm_m2": 0.604}, "adhesion": {"lower TiN | upper Rh": {"work_of_adhesion_J_m2": {"r²SCAN": 5.55, "PBEsol": 5.68, "RPBE": 4.73}, "work_functions_of_the_parted_faces_in_r²SCAN_eV": {"lower half": 4.49, "upper half": 5.17}}}, "other_low_forms": [{"r²SCAN_energy_over_the_given_form_J_m2": 0.0, "r²SCAN_specific_resistance_fOhm_m2": 0.815}], "with_copper_for_comparison": {"Ti-terminated TiN(111) | Cu(111)": {"specific_resistance_fOhm_m2": {"r²SCAN": 1.45, "PBEsol": 1.51, "LAK": 1.43}, "work_of_adhesion_J_m2": {"r²SCAN": 3.71, "PBEsol": 3.91, "RPBE": 3.04}}, "Cu(111) | Rh(111)": {"specific_resistance_fOhm_m2": {"r²SCAN": 0.422, "PBEsol": 0.427, "LAK": 0.418}, "work_of_adhesion_J_m2": {"r²SCAN": 3.27, "PBEsol": 3.48, "RPBE": 2.46}}}, "bonds_and_charges_in_r²SCAN": {"lower TiN | upper Rh": {"spacing_of_the_two_first_layers_A": 2.13, "their_ranges_of_heights_A": [0.04, 0.12], "pairs_of_the_two_materials": {"N-Rh": {"shortest_A": 3.36}, "Ti-Rh": {"shortest_A": 2.31, "within_3.44_A": {"per_nm2": 48.8, "mean_A": 2.83}}}, "atoms_at_the_interface": {"lower TiN": {"Ti": {"atoms": 7, "mean_bader_charge_e": 1.58, "mean_hirshfeld_moment_muB": 0.05}}, "upper Rh": {"Rh": {"atoms": 9, "mean_bader_charge_e": -0.48, "mean_hirshfeld_moment_muB": -0.02}}}}, "the leads' deeper relaxed planes": {"lower TiN": {"N": {"atoms": 14, "mean_bader_charge_e": -1.85, "mean_hirshfeld_moment_muB": 0.01}, "Ti": {"atoms": 14, "mean_bader_charge_e": 1.82, "mean_hirshfeld_moment_muB": 0.05}}, "upper Rh": {"Rh": {"atoms": 18, "mean_bader_charge_e": 0.0, "mean_hirshfeld_moment_muB": -0.06}}}, "net_bader_charge_e_per_nm2": {"lower TiN": 7.9, "upper Rh": -7.9}}, "notes": ["r²SCAN found moments of up to 0.9 μB in the stack, 1.0 μB in the lower half and 0.4 μB in the upper half, counting the slab's far faces.", "PBEsol found moments of up to 0.7 μB in the stack and 0.7 μB in the lower half, counting the slab's far faces.", "RPBE found moments of up to 0.8 μB in the stack and 0.8 μB in the lower half, counting the slab's far faces."], "structure": {"about": "The relaxed slab. Its first 28 atoms and its next 18 are perfect crystal, which the lower and the upper lead continue.", "cell_A": [[7.9902, 0.0, 0.0], [-3.9951, 6.9197, 0.0], [0.0, 0.0, 34.0]], "atoms_A": [["N", 4.566, 3.954, 10.143], ["N", 0.0, 0.0, 10.143], ["N", -0.571, 2.966, 10.143], ["N", -1.141, 5.931, 10.143], ["N", 2.283, 1.977, 10.143], ["N", 1.712, 4.943, 10.143], ["N", 5.137, 0.989, 10.143], ["Ti", 2.854, 3.625, 8.929], ["Ti", 2.283, 6.59, 8.929], ["Ti", 5.707, 2.636, 8.929], ["Ti", -2.854, 5.602, 8.929], ["Ti", 0.571, 1.648, 8.929], ["Ti", 0.0, 4.613, 8.929], ["Ti", 3.424, 0.659, 8.929], ["N", 3.424, 5.272, 7.714], ["N", 6.849, 1.318, 7.714], ["N", -1.712, 4.284, 7.714], ["N", 1.712, 0.33, 7.714], ["N", 1.141, 3.295, 7.714], ["N", 0.571, 6.261, 7.714], ["N", 3.995, 2.307, 7.714], ["Ti", 1.712, 4.943, 6.5], ["Ti", 5.137, 0.989, 6.5], ["Ti", 4.566, 3.954, 6.5], ["Ti", 0.0, 0.0, 6.5], ["Ti", -0.571, 2.966, 6.5], ["Ti", -1.141, 5.931, 6.5], ["Ti", 2.283, 1.977, 6.5], ["Rh", 0.208, 2.094, 24.977], ["Rh", 5.535, 2.094, 24.977], ["Rh", 2.872, 2.094, 24.977], ["Rh", 1.54, 4.401, 24.977], ["Rh", -1.123, 4.401, 24.977], ["Rh", 4.203, 4.401, 24.977], ["Rh", 2.872, 6.707, 24.977], ["Rh", 0.208, 6.707, 24.977], ["Rh", -2.455, 6.707, 24.977], ["Rh", 1.54, 2.863, 27.182], ["Rh", -1.123, 2.863, 27.182], ["Rh", 4.203, 2.863, 27.182], ["Rh", 2.872, 5.17, 27.182], ["Rh", 0.208, 5.17, 27.182], ["Rh", -2.455, 5.17, 27.182], ["Rh", 0.208, 0.556, 27.182], ["Rh", 5.535, 0.556, 27.182], ["Rh", 2.872, 0.556, 27.182], ["Ti", 2.212, 6.591, 16.18], ["Ti", 5.741, 2.701, 16.179], ["Ti", -2.863, 5.572, 16.196], ["Ti", 0.605, 1.58, 16.182], ["Ti", 0.034, 4.622, 16.195], ["Ti", 3.4, 0.681, 16.194], ["Ti", 2.852, 3.625, 16.153], ["N", 6.847, 1.32, 15.06], ["N", -1.699, 4.304, 14.999], ["N", 1.722, 0.308, 14.997], ["N", 1.136, 3.272, 15.038], ["N", 0.547, 6.263, 14.998], ["N", 4.016, 2.314, 15.036], ["N", 3.407, 5.288, 15.037], ["Ti", 5.132, 0.998, 13.809], ["Ti", 4.567, 3.96, 13.783], ["Ti", 3.988, 6.913, 13.809], ["Ti", -0.56, 2.964, 13.81], ["Ti", -1.142, 5.931, 13.819], ["Ti", 2.288, 1.973, 13.784], ["Ti", 1.706, 4.941, 13.782], ["N", 5.709, 2.638, 12.577], ["N", -2.854, 5.605, 12.57], ["N", 0.571, 1.646, 12.578], ["N", -0.003, 4.612, 12.569], ["N", 3.427, 0.658, 12.569], ["N", 2.853, 3.625, 12.575], ["N", 2.281, 6.592, 12.577], ["Ti", 3.993, 2.315, 11.377], ["Ti", 3.419, 5.268, 11.377], ["Ti", 6.847, 1.318, 11.385], ["Ti", -1.708, 4.282, 11.378], ["Ti", 1.708, 0.328, 11.379], ["Ti", 1.148, 3.292, 11.377], ["Ti", 0.571, 6.266, 11.378], ["Rh", 0.244, 6.65, 18.318], ["Rh", -2.42, 6.77, 18.32], ["Rh", 2.965, 6.711, 18.363], ["Rh", 5.494, 2.02, 18.375], ["Rh", 2.837, 2.114, 18.26], ["Rh", 0.164, 2.177, 18.372], ["Rh", -1.194, 4.403, 18.32], ["Rh", 4.206, 4.361, 18.263], ["Rh", 1.575, 4.428, 18.259], ["Rh", 5.546, 0.522, 20.604], ["Rh", 2.894, 0.552, 20.596], ["Rh", 0.234, 0.586, 20.604], ["Rh", -1.158, 2.873, 20.606], ["Rh", 4.197, 2.855, 20.579], ["Rh", 1.539, 2.876, 20.577], ["Rh", 0.193, 5.156, 20.595], ["Rh", -2.46, 5.194, 20.596], ["Rh", 2.884, 5.17, 20.576], ["Rh", 6.868, 1.324, 22.801], ["Rh", 4.21, 1.324, 22.798], ["Rh", 1.547, 1.329, 22.801], ["Rh", 0.207, 3.626, 22.798], ["Rh", 5.527, 3.635, 22.801], ["Rh", 2.871, 3.631, 22.789], ["Rh", 1.541, 5.929, 22.8], ["Rh", -1.123, 5.937, 22.8], ["Rh", 4.2, 5.942, 22.798]]}, "run_times": ["r²SCAN relaxation of a bulk crystal, in our DFT code, 2 runs (1 to 2 atoms): 5 to 6 s each on 8 vCPUs (AMD EPYC).", "r²SCAN relaxation of the bulk crystals on their common plane lattice, in our DFT code (2 atoms): 25 s on 16 vCPUs (Intel Xeon).", "search for the stack's forms with the learned potentials PET-MAD-XS and PET-MAD, 2 runs (108 atoms): 422 to 660 s each on 16 vCPUs (AMD EPYC, Intel Xeon).", "r²SCAN relaxation of the stack, in our DFT code, 4 runs (108 atoms): 393 to 854 s each on 16 vCPUs (AMD EPYC, Intel Xeon).", "r²SCAN single point, in our DFT code, 2 runs (108 atoms): 4,642 to 6,855 s each on 32 vCPUs (Intel Xeon).", "r²SCAN relaxation of the stack, in our DFT code, 2 runs (108 atoms): 44 to 127 s each on one H100.", "r²SCAN single point, in our DFT code, 2 runs (108 atoms): 193 to 223 s each on one H100.", "r²SCAN relaxation of one of the parted halves, in our DFT code, 3 runs (45 to 63 atoms): 115 to 275 s each on 16 vCPUs (AMD EPYC, Intel Xeon).", "r²SCAN single point, in our DFT code, 3 runs (45 to 63 atoms): 1,062 to 3,513 s each on 16 vCPUs (AMD EPYC).", "PBEsol relaxation of a bulk crystal, in our DFT code (2 atoms): 7 s on 16 vCPUs (AMD EPYC).", "PBEsol relaxation of a bulk crystal, in our DFT code (1 atoms): 5 s on 8 vCPUs (AMD EPYC).", "PBEsol single point, in our DFT code, 2 runs (45 to 63 atoms): 295 to 1,468 s each on 16 vCPUs (AMD EPYC, Intel Xeon).", "RPBE relaxation of a bulk crystal, in our DFT code (2 atoms): 6 s on 16 vCPUs (Intel Xeon 6975P-C).", "RPBE relaxation of a bulk crystal, in our DFT code (1 atoms): 5 s on 8 vCPUs (AMD EPYC).", "RPBE single point, in our DFT code, 2 runs (45 to 63 atoms): 378 to 503 s each on 16 vCPUs (AMD EPYC).", "PBEsol single point, in our DFT code (108 atoms): 77 s on one H100.", "RPBE single point, in our DFT code (108 atoms): 37 s on one H100.", "r²SCAN transmission in our DFT code, 2 runs (209 atoms): 90 to 102 s each on one H100.", "PBEsol transmission in our DFT code (209 atoms): 95 s on one H100.", "LAK transmission in our DFT code (209 atoms): 120 s on one H100."]}